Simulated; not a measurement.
{"formula": "YRhBi", "space_group": "P-62m", "property": "electric field gradients and quadrupole couplings", "method": {"name": "r²SCAN", "program": "dft", "known_error": "In our tests on 74 crystals, 83 quadrupole couplings of various elements lay typically 10% from the measured ones, and within 25% four times in five, though small ones can be far off."}, "notes": ["The gradients are for atoms at rest. Vzz is the tensor's principal value of largest size. A coupling is the size of eQVzz/h, for the isotope's tabulated quadrupole moment Q (Stone, IAEA, INDC(NDS)-0833, 2021, and for Bi arXiv:2503.19488). A site's number counts its element's sites in the structure's order. The gradients are calculated with harder PAW data than usual, which can change the gradients at elements other than Bi by about a tenth.", "Spin–orbit coupling is left out, which can move the gradients at and beside Bi. In our tests it moved some heavy elements' by next to nothing, and Bi's in Bi₂Se₃ by over half."], "caution": "Some of these results are doubtful; see the notes after them.", "structure": {"cell": {"a": 7.619, "c": 3.982}, "sites": [["Y", "3f", 0.3978, 0, 0], ["Rh", "1a", 0, 0, 0], ["Rh", "2d", "1/3", "2/3", 0.5], ["Bi", "3g", 0.7328, 0, 0.5]], "relaxed_in": "r²SCAN", "starting_structure": "a guess, made by putting other elements into another crystal's structure, and relaxing or resizing it with learned potentials"}, "values": {"sites": {"Y": {"Vzz_1e21_V_per_m2": -2.42, "asymmetry": 0.67}, "Rh1": {"Vzz_1e21_V_per_m2": 4.75, "asymmetry": 0.0}, "Rh2": {"Vzz_1e21_V_per_m2": 10.2, "asymmetry": 0.0}, "Bi": {"Vzz_1e21_V_per_m2": 20.6, "asymmetry": 0.8, "Vzz_axis": "at right angles to c", "isotope": "209Bi", "quadrupole_coupling_size_MHz": 210, "highest_NQR_line_MHz": 33.2}}}, "ground_state": {"method": "r²SCAN", "program": "dft", "energy_above_hull_meV_per_atom": 26, "magnetic_order": "none"}, "notes_on_the_results": {"notes": ["By Löwdin's projections, Bi's p orbital along the axis of Vzz holds 1.10 electrons, and the two across it 1.21 each on average. These counts move charge from anions to cations, so they compare only between sites with like neighbours, and to about 0.03 electron. In our tests an imbalance of under 0.2 electron followed the gradient poorly.", "At Y, Rh1 and Rh2, a coarser mesh of k-points may change the gradient by up to a quarter, or by 0.04 × 10²¹ V/m² where it is small.", "The remaining notes are on the crystal's structure and ground state.", "The crystal lies 26 meV per atom above another structure of this formula, one from our own calculations in space group F-43m."]}, "run_times": {"this_property": ["r²SCAN single point with electric field gradients (9 atoms, 2,541 k-points, 800 eV cutoff): 59 s on 16 vCPUs (AMD EPYC).", "r²SCAN single point with electric field gradients (9 atoms, 1,296 k-points, 800 eV cutoff): 2.0 min on 4 vCPUs (AMD EPYC).", "r²SCAN single point (9 atoms, 637 k-points): 39 s on 4 vCPUs (AMD EPYC).", "Together these used 27 vCPU-minutes."]}}